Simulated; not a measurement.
{"step": "Ru(cymene)(tmm)* → Ru(cyclo[C(CH(CH3)2)CHCHC(CH2)CHCH])(tmm)* + H*", "covered_by": "NH*, 12 in the cell, or 7.5 a nm²", "abbreviations": {"tmm": "trimethylenemethane, C4H6", "cymene": "p-cymene, C10H14"}, "face": "Ru(0001)", "about": "Part of a network of reactions for the thermal atomic layer deposition of Ru on itself. The slab was cut from the crystal at rev-vdW-DF2's lattice (a = 2.711, c = 4.276 Å), and is 6.4 Å thick, with its lowest 50% of atoms held. In rev-vdW-DF2's tests of this slab with Cl, CO and an adatom, a finer k-mesh than the energies' moved an energy of adsorption by up to 0.01 eV (0.5%), a wider cell (where the site was the same) by 0.01 eV (0.6%), and more held layers by 0.07 eV (3.3%), where the percentages are of those energies' mean size.", "method": "Plane-wave PAW DFT in our DFT code. rev-vdW-DF2 made the structures and vibrations, from starts that learned potentials proposed, and r²SCAN+rVV10, optB88-vdW and RPBE are single points on those structures. optB88-vdW is close kin to rev-vdW-DF2, so their agreement shows little. RPBE has no dispersion, so it binds large fragments too weakly, to the slab and to each other. A star marks what is adsorbed. Energies are electronic, with no zero-point energy unless they say so. PET-MAD ran with D3 dispersion. The slab is Ru100, with its lowest 50 atoms held, in a cell of 1.59 nm² by 25 Å, with a dipole correction. Its k-mesh is 2×2 shifted for structures and 3×3 shifted for energies, which are extrapolated from a Gaussian smearing of 0.2 eV. Each energy had a search for lower electronic states. rev-vdW-DF2's also tested for a magnet, and the other methods have spin only where it found one. In a bond or a structure the slab's atoms are marked (s) and the layer's (l), and z is from the slab's highest atom under the layer alone. Atoms count as bonded within 1.22 times the sum of their covalent radii plus 0.1 Å, and hollows of different stacking aren't told apart. Wavenumbers are with the slab held still, so by the reduced mass the stretch of a bond to one of its atoms is too low, by up to about half where that atom is much the lighter. The layer is held still too, so the stretch of a heavy atom's bond to one of its light atoms can be several times too low. The layer's copies are spectators, and whatever the equation names is added to them. Every structure has that same count, which stay whole on the slab but are arranged anew, and its energy is taken against the layer alone, as its own search arranged it, which needn't be the lowest way. What is added can squeeze the spectators into the rest of a small cell, which can cost more than on a wide face at this coverage. Only a metal atom that is added, bare or in a complex, may bond to spectators, and not if one of its ligands is their like. Any other bond to one counts as another species, and so as another step. Whether such a layer would form, or last at a process's temperature, isn't tested here. Each reactant and product is at its lowest found, in a cell of its own with the whole layer. But Ru(cymene)(tmm)* was sought by landing the free molecule, so a lower form may lie behind a barrier. A path may pass through such a form, and the values still count from the given one.", "the_layer_alone_in_rev-vdW-DF2": {"copies_by_their_bonds": {"N to 3 Ru": 12}}, "search": "The learned potential PET-MAD began 18 scans and 40 guesses with the bonds half made, tried tops in 64 further arrangements of the spectators, and refined the lowest. DFT tried 2 of its lowest paths, and a lower one may exist. Moves between sites, of the spectators too, are taken to be faster than the step.", "known_errors": ["Against 15 barriers of small molecules on Ru, Rh, Ir and NiAl, derived from measurements (three are those of functionals that match molecular beams, one of them RPBE), the mean absolute error was 0.41 eV (46% of the mean size) in rev-vdW-DF2, 0.50 (55%) in r²SCAN+rVV10, 0.35 (39%) in optB88-vdW and 0.16 (18%) in RPBE. On average rev-vdW-DF2 put the 7 from the gas 0.56 eV (77%) too low, the 5 splittings on the surface 0.29 eV (31%) too low and the 3 recombinations 0.28 eV (22%) too high. In rev-vdW-DF2, 29 differences between them of over 0.2 eV (0.87 on average) were 58% off, and 86% had the right sign. So rev-vdW-DF2 missed our pass mark (0.2 eV and 25%, with differences under 50% off and 85% right in sign). RPBE met it. Trends between faces are barely tested. No measured case had a halogen, a precursor or a large ligand, or was on Mo or a silicide.", "In all 26 whole reactions that were checked against tabulated enthalpies (of metal halides, carbonyls and RuO₄), all four methods put the way from the gaseous precursor to the film too far uphill, by a mean 1.6 to 1.9 eV a molecule (47% to 57% of the mean size). Their spread doesn't show this error, and how it's shared among the steps is unknown.", "That check is of clean faces. Among spectators only two values were checked, water's binding among O on Ru and CO's barrier to burning among O on Rh (with 0.44 of a layer, against the measured 0.5), and the mean absolute error was 0.18 eV (20% of the mean size) in rev-vdW-DF2, 0.33 (37%) in r²SCAN+rVV10, 0.18 (21%) in optB88-vdW and 0.27 (30%) in RPBE. These are too few for a pass.", "A lower arrangement may exist. A fragment that is no step's reactant has seldom had such a start.", "Of 161 random states and tops on covered faces, a search twice as long from another seed found one lower by over 0.1 eV for 29 (18%), by 1.12 eV at most, and only a higher one for 25. It found one for 1 of the 2 that had none.", "In 14 random cases with no spin in the narrower cells, VASP's r²SCAN+rVV10 gave the saddles' heights over their two ends within 0.008 eV of this program's on average (1.0% of their mean size), and 0.04 eV at worst."], "outcome": "The top is a saddle that was converged on DFT's forces, with a negative curvature along its mode. DFT relaxations from its two sides gave the structures before and after it. Those could stop at 0.05 eV/Å, so either may be a shelf and no true minimum.", "top_above_the_reactants_eV": {"covered": {"rev-vdW-DF2": 0.74, "r²SCAN+rVV10": 0.43, "optB88-vdW": 1.06, "RPBE": 2.54, "range": "2.11 eV, 177% of their mean size (0.63 eV without RPBE)"}, "clean": {"rev-vdW-DF2": 0.33, "r²SCAN+rVV10": 0.34, "optB88-vdW": 0.41, "RPBE": 0.38}}, "top_above_the_free_molecule_eV": {"covered": {"rev-vdW-DF2": -0.22, "r²SCAN+rVV10": -0.76, "optB88-vdW": -0.16, "RPBE": 2.98, "range": "3.74 eV, 363% of their mean size (0.60 eV without RPBE)", "signs": "differ, but only by RPBE's"}, "clean": {"rev-vdW-DF2": -1.46, "r²SCAN+rVV10": -1.94, "optB88-vdW": -1.32, "RPBE": 1.42}}, "rise_of_the_top_from_the_clean_face_eV": {"rev-vdW-DF2": 1.24, "r²SCAN+rVV10": 1.19, "optB88-vdW": 1.17, "RPBE": 1.56, "range": "0.39 eV, 30% of their mean size (0.07 eV without RPBE)", "signs": "agree"}, "rates": {"about": "By transition-state theory, at kT/h over the highest in free energy of the top and the two sides, with no tunnelling, diffusion or count of equivalent paths. Where two fragments meet, a constant is per site, and is to be multiplied by both coverages. The adsorbate's atoms vibrate harmonically on a rigid slab, with imaginary modes and those under 50 cm⁻¹ raised to that, which understates the entropy of what is loosely bound. They leave out the layer's own vibrations and the entropy of its arrangements. The products apart have no energy here, so no rise to them is counted.", "°C": [200, 300, 400], "forward": {"rev-vdW-DF2_zero_point_change_to_the_top_eV": -0.21, "rev-vdW-DF2_prefactor_over_the_top_at_300_°C_per_s": "7.3e+11", "log10_rate_constant_per_s": {"rev-vdW-DF2": [6.1, 7.2, 7.9], "r²SCAN+rVV10": [9.4, 9.9, 10.3], "optB88-vdW": [2.8, 4.4, 5.6], "RPBE": [-13.0, -8.6, -5.5], "range": [22.4, 18.5, 15.8], "range_without_RPBE": [6.6, 5.5, 4.7]}}, "from_the_gas": {"about": "Of an ideal gas that is trapped at every collision, and then either leaves or takes this step, on 15 sites a nm². It assumes a free way to where the path begins, which may be a ready hole in the layer, so the real chance may be orders of magnitude lower.", "collisions_per_site_and_s_at_10_Pa": [4700.0, 4300.0, 4000.0], "log10_chance_per_collision_if_the_way_in_is_free": {"rev-vdW-DF2": [-2.6, -3.1, -3.5], "r²SCAN+rVV10": [0.0, 0.0, -0.1], "optB88-vdW": [-3.2, -3.7, -3.9], "RPBE": [-36.7, -31.3, -27.4], "range": [36.7, 31.3, 27.3], "range_without_RPBE": [3.2, 3.7, 3.8]}}}, "in_rev-vdW-DF2": {"apart": {"Ru(cymene)(tmm)*": "it lies clear of the slab"}, "along_the_path": {"before": {"eV_against_the_top_on_the_structures_mesh": -0.32, "parting_C12–H15_Å": 1.12, "bonded": "no bond to the slab"}, "top": {"eV_against_the_top_on_the_structures_mesh": 0.0, "parting_C12–H15_Å": 1.41, "bonded": "C to 1 Ru (×3); H to 1 Ru"}, "after": {"eV_against_the_top_on_the_structures_mesh": -0.58, "parting_C12–H15_Å": 2.24, "bonded": "C to 1 Ru (×3); H to 3 Ru"}}, "at_the_top": {"bonds_to_the_slab_Å": {"C12–Ru(s)": [2.31], "H15–Ru(s)": [1.7], "C17–Ru(s)": [2.33], "C34–Ru(s)": [2.34]}, "own_bonds_Å": {"Ru1–C2": 2.18, "Ru1–C5": 2.03, "C2–C5": 1.44, "Ru1–C6": 2.18, "C5–C6": 1.44, "Ru1–C9": 2.19, "C5–C9": 1.44, "Ru1–C16": 2.28, "C12–C16": 1.48, "Ru1–C17": 2.31, "C16–C17": 1.46, "Ru1–C19": 2.21, "C17–C19": 1.45, "Ru1–C21": 2.27, "C19–C21": 1.44, "C21–C22": 1.52, "C22–C24": 1.53, "C22–C28": 1.53, "Ru1–C32": 2.2, "C21–C32": 1.44, "Ru1–C34": 2.31, "C16–C34": 1.46, "C32–C34": 1.44}, "bader_charge_e": -0.27, "bader_charges_e": {"Ru1": 0.67, "C2": -0.14, "C5": -0.07, "C6": -0.14, "C9": -0.15, "C12": -0.1, "C16": -0.09, "C17": -0.17, "C19": -0.1, "C21": -0.1, "C22": 0.07, "C24": 0.02, "C28": 0.02, "C32": -0.1, "C34": -0.17}, "work_function_eV": {"the_layer_alone": 3.21, "with_it": 3.31}, "wavenumbers_cm-1": "810i 41 47 56 59 75 83 100 117 140 164 174 202 226 261 278 288 295 333 350 359 360 370 381 386 396 422 427 442 457 483 550 597 612 666 721 735 745 747 756 758 791 835 839 846 854 869 871 894 898 935 943 953 964 1010 1011 1019 1026 1097 1101 1107 1119 1124 1160 1187 1245 1275 1281 1301 1325 1328 1334 1335 1353 1387 1389 1397 1428 1436 1441 1442 1445 1449 1452 1462 1767 2767 2929 2936 2952 2988 2996 3006 3011 3012 3021 3024 3029 3105 3107 3108 3109 3115 3133 3135", "to_the_nearest_spectators_Å": ["H26–H(l) 2.23", "H31–H(l) 2.24", "H14–H(l) 2.30"], "structure_Å": "Ru1 0.00 0.00 4.11; C2 -0.88 0.87 5.90; H3 -0.91 1.96 5.91; H4 -1.78 0.37 6.26; C5 0.38 0.20 6.09; C6 0.33 -1.22 5.88; H7 -0.55 -1.77 6.24; H8 1.26 -1.79 5.86; C9 1.50 0.85 5.46; H10 1.54 1.94 5.46; H11 2.46 0.34 5.43; C12 2.30 1.29 2.20; H13 2.17 2.24 2.74; H14 3.06 0.68 2.70; H15 3.20 1.87 1.28; C16 1.01 0.57 2.14; C17 0.95 -0.89 2.20; H18 1.88 -1.43 2.38; C19 -0.29 -1.54 2.55; H20 -0.25 -2.61 2.73; C21 -1.54 -0.84 2.67; C22 -2.83 -1.55 3.08; H23 -3.34 -1.83 2.13; C24 -3.81 -0.64 3.83; H25 -4.69 -1.23 4.14; H26 -4.18 0.17 3.19; H27 -3.35 -0.21 4.74; C28 -2.57 -2.84 3.85; H29 -1.92 -2.66 4.72; H30 -2.09 -3.60 3.21; H31 -3.52 -3.27 4.21; C32 -1.46 0.59 2.57; H33 -2.34 1.20 2.77; C34 -0.25 1.29 2.21; H35 -0.22 2.37 2.38; Ru(s) 2.37 1.34 -0.11; Ru(s) 1.01 -1.02 -0.13; Ru(s) -0.35 1.32 -0.13; H(l) -4.36 2.16 2.21; H(l) -4.35 -4.11 2.31; H(l) 5.11 -0.23 2.20"}}, "notes": ["Ru(cymene)(tmm)* is bound differently on the clean face (C to 1 Ru (×3); H to 1 Ru), so the two faces' values are of unlike states.", "In RPBE the reactant lies above the free molecule at this structure, so barriers and rates from that state mean little there."], "doubts": ["The barrier to getting through the layer from the gas has no estimate here, and may be what limits this step."], "run_times": ["a search for a fragment's layers with the learned potential PET-MAD (162 atoms): 2,599 s on 16 vCPUs (AMD EPYC).", "anneals by molecular dynamics, and relaxations with a learned potential, and not DFT (124 atoms): 93 s on one shared H100.", "relaxations with a learned potential, and not DFT (124 atoms): 1 s on one shared H100.", "rev-vdW-DF2 relaxation of a slab in our DFT code, 4 runs (124 atoms): 105 to 121 s each on 16 vCPUs (AMD EPYC).", "rev-vdW-DF2 single point on a slab in our DFT code, with a search for lower electronic states, 4 runs (124 to 159 atoms): 83 to 1,520 s each on 16 vCPUs (AMD EPYC).", "a search for a fragment's poses with the learned potential PET-MAD (135 atoms): 1,266 s on 16 vCPUs (AMD EPYC).", "a search for a step's saddles with the learned potential PET-MAD, 2 runs (135 to 159 atoms): 866 to 1,714 s each on 16 vCPUs (AMD EPYC).", "a search for a fragment's poses among spectators with the learned potential PET-MAD (159 atoms): 1,020 s on 16 vCPUs (AMD EPYC).", "rev-vdW-DF2 search for a saddle and its ends in our DFT code, with the learned potential PET-MAD choosing the steps (159 atoms): 2,578 s on 16 vCPUs (AMD EPYC).", "r²SCAN+rVV10 single point on a slab in our DFT code, with a search for lower electronic states, 2 runs (124 to 159 atoms): 439 to 739 s each on 16 vCPUs (AMD EPYC, Intel Xeon).", "optB88-vdW single point on a slab in our DFT code, with a search for lower electronic states, 2 runs (124 to 159 atoms): 150 to 374 s each on 16 vCPUs (AMD EPYC, Intel Xeon).", "RPBE single point on a slab in our DFT code, with a search for lower electronic states, 2 runs (124 to 159 atoms): 127 to 178 s each on 16 vCPUs (AMD EPYC, Intel Xeon).", "rev-vdW-DF2 force constants of an adsorbate by finite differences in our DFT code, 6 runs (159 atoms): 1,584 to 2,641 s each on 16 vCPUs (AMD EPYC, Intel Xeon)."]}